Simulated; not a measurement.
{"formula": "La4Rh3Cu", "space_group": "Pmm2", "property": "optical response and colour of a metal", "method": {"name": "r²SCAN", "program": "dft", "known_error": "In our tests on 21 metals, its reflectance near 633 nm missed the measured one by 4 percentage points in the median, but by 19 to 28 in copper, TiN and AuAl₂, and in an earlier test by 38 in VN."}, "notes": ["The spectrum is that of independent particles, without local fields or spin–orbit coupling. The free electrons' damping isn't calculated, but taken as 0.1 eV. The transitions between bands are smeared by 0.1 eV, and their lifetimes, which would smooth peaks and dips, are left out.", "A reflectance is a flat surface's at normal incidence, and the colour is that of its mirror reflection in daylight. They and ε are means over polarisations. The film is free-standing and has that mean ε, and the sunlight is AM1.5G. The sphere is far smaller than the wavelength, and a value for a range is a mean over photon energy.", "r²SCAN misplaces the f levels of La, so the transitions from or to them are unreliable.", "The lowest plasmon is taken as the first energy at which ε₁ rises through zero with an ε₂ under 2, or under 5 if that zero is sharp. The strongest peak of energy loss can lie far higher. Over 8 eV ε₁ often grazes zero, so the plasmon can be many eV wide, and another zero could have counted. Its energy hasn't been tested against measurement."], "structure": {"cell": {"a": 3.986, "b": 4.365, "c": 11.021}, "sites": [["La", "1a", 0, 0, 0], ["La", "1b", 0, 0.5, 0.2804], ["La", "1c", 0.5, 0, 0.5006], ["La", "1d", 0.5, 0.5, 0.7675], ["Rh", "1a", 0, 0, 0.737], ["Rh", "1b", 0, 0.5, 0.5427], ["Rh", "1c", 0.5, 0, 0.2117], ["Cu", "1d", 0.5, 0.5, 0.0674]], "relaxed_in": "r²SCAN", "starting_structure": "a calculated one from the Alexandria database"}, "values": {"unscreened_plasma_energy_of_free_electrons_eV": 3.87, "least_unscreened_plasma_energy_over_polarisations_eV": 3.5, "polarisation_of_plasmon_and_onset": "along b", "lowest_plasmon_eV": 10.35, "interband_onset_eV": null, "reflectance_percent": {"450 nm": 53, "550 nm": 55, "633 nm": 56, "650 nm": 56}, "permittivity_at_633_nm": {"ε1": 0.76, "ε2": 24}, "interband_ε2": {"0.5 eV": 48, "0.75 eV": 28, "1 eV": 24, "1.25 eV": 25, "1.5 eV": 25, "2 eV": 23, "3 eV": 15, "5 eV": 8.0}, "colour_CIELAB": {"L*": 79, "a*": 0, "b*": 2, "C*": 2}, "sunlight_absorbed_by_an_opaque_piece_percent": 43, "daylight_through_a_10_nm_film_percent": 21, "width_of_hyperbolic_range_eV": 0.0, "absorption_of_a_small_sphere_in_water_um2_per_um3": {"400 to 700 nm": 14, "700 to 1350 nm": 4.9}, "mean_interband_ε2_from_800_to_2500_nm": 28}, "ground_state": {"method": "r²SCAN", "program": "dft", "energy_above_hull_meV_per_atom": 24, "magnetic_order": "none"}, "notes_on_the_results": {"notes": ["The free electrons' plasma energy is 3.87 eV (4.0 along a, 4.1 along b and 3.5 along c). The plasmon is given for light polarised along b, where the crystal conducts best. That polarisation's ε₁ first rises through zero at 1.56 eV, but with an ε₂ of 25 that is too damped to count as a plasmon. The lowest zero that is sharp, or has little loss, is the plasmon at 10.35 eV.", "For light polarised along b, the ε₂ of the transitions between bands is already over 1 at 0.3 eV, the lowest energy that is looked at, so no onset is given. A clear window, in which it stays under 1 just above the plasmon, is looked for only where the plasmon lies under 5 eV.", "At 633 nm, by axis, ε is 1.7 + 26i along a, −2.7 + 22i along b and 3.3 + 24i along c. Depending on the polarisation, it reflects 56% along a, 57% along b and 55% along c, a contrast of 3 points by the unrounded values.", "The absorption of a small sphere of it in water has no strong, clear peak between 0.5 and 5 eV, but rises to 66 μm² per μm³ by 5 eV. The sphere's plasmon needs ε₁ near −3.5 and a small ε₂.", "From 1.66 eV to 2.65 eV, ε₁ is negative for one polarisation and positive for another, and that is the widest of several such stretches. But to count as hyperbolic it has to be larger in size than ε₂ in both, and no such range is 0.05 eV wide. Within that stretch it comes nearest at 1.98 eV, where ε is 1.4 + 25i along a, −2.7 + 21i along b and 3.0 + 24i along c."]}, "run_times": {"this_property": ["r²SCAN single point with independent-particle optics (8 atoms, 324 k-points, 117 empty bands): 55 min on 4 vCPUs (AMD EPYC)."]}}